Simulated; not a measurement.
{"formula": "Sc3Fe4Ge4", "space_group": "Immm", "property": "electric field gradients and quadrupole couplings", "method": {"name": "r²SCAN", "program": "dft", "known_error": "In our tests on 74 crystals, none a known magnet or with a U, 83 quadrupole couplings lay typically 10% from the measured ones, but small ones can be far off, and in four salts with nearly degenerate d orbitals Fe's Mössbauer splittings were mostly 1.6 to 3 times too large."}, "notes": ["The gradients are for atoms at rest. Vzz is the tensor's principal value of largest size. A coupling is the size of eQVzz/h, for the isotope's tabulated quadrupole moment Q (Stone, IAEA, INDC(NDS)-0833, 2021). A site's number counts its element's sites in the structure's order.", "The gradients are those of the magnetic state, whose order, uneven filling of the orbitals or slight distortion can give a site a gradient or an asymmetry that the structure's symmetry forbids. Where it makes a site's atoms differ, the largest is given. An NQR line leaves out the hyperfine field of that order, which would split it.", "The remaining notes are on the crystal's structure and ground state.", "r²SCAN puts the magnetic metals Cr, Fe and Co too low in energy beside many of their compounds, so one that has been made can seem unstable, most of all where that element is among its competing phases.", "r²SCAN can give a metal moments that are too large, or that the real one lacks, and can choose the wrong order."], "caution": "Some of these results are doubtful; see the notes after them.", "values": {"sites": {"Sc1": {"Vzz_1e21_V_per_m2": 0.74, "asymmetry": 0.31, "Vzz_axis": "at 54° to its shortest bond (to Ge)", "isotope": "45Sc", "quadrupole_coupling_size_MHz": 3.91, "highest_NQR_line_MHz": 0.83}, "Sc2": {"Vzz_1e21_V_per_m2": -1.77, "asymmetry": 0.68, "Vzz_axis": "along c", "isotope": "45Sc", "quadrupole_coupling_size_MHz": 9.43, "highest_NQR_line_MHz": 1.92}, "Fe": {"Vzz_1e21_V_per_m2": -4.73, "asymmetry": 0.6}, "Ge1": {"Vzz_1e21_V_per_m2": 9.79, "asymmetry": 0.53, "isotope": "73Ge", "quadrupole_coupling_size_MHz": 46.4, "highest_NQR_line_MHz": 7.56}, "Ge2": {"Vzz_1e21_V_per_m2": -6.78, "asymmetry": 0.24, "isotope": "73Ge", "quadrupole_coupling_size_MHz": 32.1, "highest_NQR_line_MHz": 5.33}}}, "structure": {"cell": {"a": 4.028, "b": 6.714, "c": 12.929}, "sites": [["Sc", "2a", 0, 0, 0], ["Sc", "4j", 0.5, 0, 0.375], ["Fe", "8l", 0, 0.3198, 0.6764], ["Ge", "4h", 0, 0.1966, 0.5], ["Ge", "4i", 0, 0, 0.2249]], "relaxed_in": "r²SCAN", "starting_structure": "a calculated one, made by putting other elements into a structure from the Materials Project or the Crystallography Open Database and relaxing it with the learned potential PET-OMat"}, "ground_state": {"method": "r²SCAN", "program": "dft", "energy_above_hull_meV_per_atom": 27, "magnetic_order": "antiferromagnetic"}, "notes_on_the_results": {"notes": ["At Fe, Ge1 and Ge2, a coarser mesh of k-points may change the gradient by up to a quarter, or by 0.04 × 10²¹ V/m² where it is small.", "The remaining notes are on the crystal's structure and ground state.", "In its magnetic order, a distortion shifts atoms by up to 0.01 Å, which is averaged out in the structure that is given."]}, "run_times": {"this_property": ["r²SCAN single point with electric field gradients, 2 runs (22 atoms, spin-polarised): 2.0 min (256 k-points) and 3.6 min (576 k-points) on 16 vCPUs (Intel Xeon)."]}}